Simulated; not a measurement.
{"formula": "Ag2MgGeS4", "space_group": "I-4", "property": "surface energy and band edges", "of": {"face": "(1 1 2)", "terminations": ["half a plane of S, with S at 0.21 Å and 2 S at 0.32 Å beneath it as cut", "half a plane of S, with Ag2MgGe at 2.23 Å beneath it as cut"]}, "method": {"name": "r²SCAN on a slab", "program": "dft"}, "notes": ["The cut leaves half of one plane on each side, and a face that ends in a whole plane can have very different values.", "The cut breaks 5.4 Ag–S (2.54 to 2.59 Å), 2.7 Mg–S (2.44 Å) and 0.9 Ge–S (2.23 Å) bonds per nm², for the two new faces together.", "The slab's two sides differ, so its energy and stress are their means, and any pair of numbers is in the order of the terminations.", "The slab is bare and stoichiometric. A learned potential (PET-OMat) chose its cut.", "The remaining notes are on the crystal's structure and ground state.", "r²SCAN puts Cu's and Ag's filled d levels too high, so such a compound's gap is typically 0.6 to 1.1 eV too narrow, and can close."], "caution": "Some of these results are doubtful; see the notes after them.", "structure": {"cell": {"a": 5.754, "c": 10.812}, "sites": [["Ag", "2a", 0, 0, 0], ["Ag", "2c", 0, 0.5, 0.25], ["Mg", "2b", 0, 0, 0.5], ["Ge", "2d", 0, 0.5, 0.75], ["S", "8g", 0.217, 0.2689, 0.6314]], "relaxed_in": "r²SCAN", "starting_structure": "a calculated one, made by putting other elements into a structure from the Materials Project or the Crystallography Open Database and relaxing it with the learned potential PET-OMat", "slab": {"atoms": 96, "thickness_A": 19.5, "surface_cell": {"a": 8.14, "b": 13.53, "gamma": 90.0}}}, "values": {"mean_surface_energy_J_per_m2": null, "ionisation_energy_eV": null, "electron_affinity_eV": null}, "ground_state": {"method": "r²SCAN", "program": "dft", "energy_above_hull_meV_per_atom": 3, "magnetic_order": "none"}, "notes_on_the_results": {"notes": ["As cut, the slab has an electric field inside, from a polar cut or from charge that passes between its sides, and it wasn't relaxed. Another termination of this face needn't have one. Such a field tilts a slab's levels, and makes its energy depend on its thickness. So its figures are unreliable, and none is given as a value."], "on_the_method": {"known_error": "None applies, since it gives no value."}}, "run_times": {"this_property": ["The learned potential PET-OMat, first guess at the structure, which DFT may not use (8 atoms): 8 s on 4 vCPUs (AMD EPYC).", "The learned potential PET-OMat, screening and relaxations of candidate slabs, 4 runs (at most 128 atoms): from 76 s (1 face) to 6.3 min (14 faces) on 16 vCPUs (AMD EPYC), summing to 10 min.", "r²SCAN single point, 23 runs: from 18 s (8 atoms, 1,024 k-points) to 4.7 min (96 atoms, 28 k-points, cell with vacuum) on 16 vCPUs, summing to 29 min.", "r²SCAN single point, 8 runs: from 10 s (8 atoms, 54 k-points) to 29 s (32 atoms, 4 k-points, cell with vacuum) on 4 vCPUs (AMD EPYC), summing to 2.4 min.", "r²SCAN relaxation in a fixed cell, 6 runs (cell with vacuum): from 30 s (32 atoms, 6 k-points, 6 steps) to 1.9 min (80 atoms, 4 k-points, 12 steps) on 16 vCPUs (AMD EPYC), summing to 5.9 min.", "r²SCAN single point with band energies, 3 runs (cell with vacuum): from 54 s (48 atoms, 9 k-points, bands at 20 k-points) to 1.8 min (80 atoms, 6 k-points, bands at 14 k-points) on 16 vCPUs (AMD EPYC), summing to 4.3 min.", "r²SCAN single point with band energies (8 atoms, 4×4×4 k-mesh, bands at 1 k-point): 7 s on 4 vCPUs (AMD EPYC).", "HSE06 single point with band energies (8 atoms, 4×4×4 k-mesh, bands at 1 k-point): 25 s on 16 vCPUs (AMD EPYC).", "HSE06 single point, 2 runs (4 k-points, cell with vacuum): 9.5 min (32 atoms) and 26 min (48 atoms) on 16 vCPUs (AMD EPYC).", "Together these used 23 vCPU-hours.", "These runs were for 7 cuts of its faces together."]}}